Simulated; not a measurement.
{"material": "amorphous SiO₂/largely crystalline HfO₂ with an oxide layer of Mo, at 10.9×10¹⁴ cations/cm²", "family": "thinner and thicker dipole layers between amorphous silica and largely crystalline hafnia", "design": {"dopant": "Mo", "codopant": null, "share": 50, "cations": 12}, "added_cations_1e14_per_cm2": {"Mo": 10.88}, "method": "Learned potentials made this structure. NEP89 quenched the two films, and PET-MAD relaxed them, and then, with every mass set to 25 u, melted the middle of the stack at 5000 K, held it at 3200 K for 4.5 ps, cooled it to 1400 K in 9 ps and then to 100 K, and relaxed it. r²SCAN at 500 eV (PAW, Γ point, dipole correction) then relaxed it for up to 12 steps, towards 0.12 eV/Å. Atoms tagged 0 stayed where the potentials put them, and those tagged 2 moved as one body. The undoped stacks' and crystalline oxides' values were calculated beforehand in the DFT code, with the same PAW files. A threshold shift is the vacuum step of a blank, which is the same stack with a layer of HfO₂, less this stack's. The blank's layer has as many cations as this one. What HSE06 adds to the blank is taken from a blank with eight. No cell was tested for whether bonds still join the silica to the hafnia.", "check_against_measurements": "At this dose the method failed its check. With La, Al and Y, mean shifts from the blank were 0.37 V off, where predicting no shift gives 0.29, though the three came out in the measured order. From the stack with no layer, which wasn't the check's zero, they were 0.20 V off. The measured values were interpolated or scaled from other doses, and the other elements and quantities are unchecked at this one. No measured shift was compared for Mo.", "limits": "There is no silicon channel, gate metal or fixed charge, and the layer was put at the interface by hand. The potentials have no explicit long-range electrostatics. PET-MAD's energies favour large dipoles more than r²SCAN's do, so it probably exaggerates differences between layers. The slab's free faces can set its gap. The melt's height is fixed by an assumed volume for each oxide, which the added thickness mostly repeats.", "note": "This is one small glass. Its step scatters from glass to glass by 0.6 to 1.2 V, depending on the layer, so only the mean of many is a prediction. A state's shares are as the DFT code divides it among the atoms, and another division would give other shares.", "zero_of_the_shifts": "The blank only adds HfO₂ to HfO₂, which should shift nothing, yet its vacuum step lies 0.41 ± 0.05 V from that of the stack with no layer, for an unknown cause. So the zero of these shifts is unsure by about that much, and those from the blank were mostly more negative than the measured ones.", "threshold_shift_of_all_cells_V": {"mean": -0.455, "standard_error": 0.092, "cells": 126, "mean_from_the_stack_with_no_layer": -0.041}, "r2SCAN": {"vacuum_step_hafnia_less_silica_eV": 1.721, "slab_gap_eV": 0.396, "highest_filled_state_shares": {"O": 0.95, "Si": 0.0, "Hf": 0.05, "Mo": 0.0}, "lowest_empty_state_shares": {"O": 0.41, "Si": 0.01, "Hf": 0.0, "Mo": 0.59}, "threshold_shift_V": -2.978, "largest_force_left_eV_per_angstrom": 0.257, "dopants": {"Mo": {"effective_coordination_number": 3.6, "oxygen_bond_angstrom": 1.764, "share_of_its_oxygens_on_Si": 0.1, "share_of_its_oxygens_on_Hf": 0.18}}, "Si_O_Si_bridges": 46, "oxygens_on_one_Si": 4, "O_O_bonds": 0}, "HSE06_on_that_structure": {"vacuum_step_hafnia_less_silica_eV": 1.812, "slab_gap_eV": 1.315}, "structure_from_the_learned_potentials": {"cell_angstrom": [10.5, 10.5, 33.0], "elements": "O Si Si O O Si Si O O Si O O Si O O O O O Si O O O O O O O O O Si O O Si O O O Si Si O O O Si O O O Si O O Si O O Si Si Si O Si O O O O Si O O Si Si Si O Si Si O O O O Hf Hf O Hf Hf O O O Hf Hf O O O O O O O O O O Hf O O O Hf Hf Hf O O O O O O Hf O Hf O O O O O O O O O Hf Hf Hf O O O Hf O O O Hf O O Hf Hf Hf O O Hf O O Hf O O Hf O Hf Mo O Mo O O O O Mo O Mo Mo O O O O O O O O O Mo O O O O Mo Mo O O O O O O O O Mo O Mo O Mo O O O O Mo O O O", "tags": "100010111110100100110000101010101110111100001000010111000110101000100110121112112212122212122221121221112221121211222221211111121211212222111122111111111111111111111111111111111111111111111111", "positions_angstrom": [[10.182, 0.081, 9.968], [2.773, 7.508, 6.142], [5.548, 6.995, 6.946], [3.584, 1.217, 7.887], [2.725, 0.838, 10.359], [3.217, 6.475, 8.652], [10.326, 5.003, 10.645], [2.768, 2.714, 12.199], [4.779, 9.938, 9.577], [6.19, 9.783, 10.361], [8.169, 2.381, 9.512], [2.497, 7.604, 7.741], [2.222, 1.238, 11.837], [8.548, 8.969, 5.984], [0.393, 4.509, 6.72], [10.303, 9.01, 12.136], [6.854, 7.806, 7.458], [10.115, 5.268, 9.083], [4.034, 0.872, 9.378], [6.089, 10.49, 11.83], [9.142, 8.653, 8.554], [6.147, 5.694, 6.184], [2.276, 0.732, 5.754], [8.913, 0.657, 7.521], [1.256, 4.26, 10.798], [10.33, 0.14, 5.376], [0.649, 1.099, 12.073], [8.212, 4.478, 7.427], [10.058, 0.009, 11.581], [4.796, 1.503, 5.604], [9.124, 4.103, 11.219], [2.027, 4.667, 6.674], [3.148, 6.764, 10.231], [8.638, 0.338, 12.148], [5.123, 1.987, 9.847], [0.05, 9.358, 8.974], [5.271, 3.59, 9.584], [2.881, 0.342, 13.052], [4.55, 7.464, 12.488], [1.971, 7.708, 12.289], [6.69, 4.342, 6.885], [7.545, 0.778, 5.26], [4.416, 7.71, 5.989], [2.776, 3.269, 6.264], [7.217, 0.89, 12.63], [5.593, 3.934, 8.027], [2.401, 5.958, 5.706], [9.656, 5.201, 7.536], [9.346, 6.672, 6.925], [7.328, 2.423, 12.135], [8.824, 0.057, 5.989], [2.753, 4.1, 11.37], [0.611, 7.825, 11.421], [0.878, 8.294, 9.886], [1.202, 10.078, 6.081], [2.55, 5.073, 8.162], [4.798, 6.534, 8.306], [10.33, 6.414, 11.44], [3.873, 4.134, 10.191], [6.364, 1.635, 6.017], [6.529, 4.167, 10.415], [6.475, 1.238, 7.6], [7.808, 3.265, 10.849], [3.366, 1.736, 6.371], [7.773, 1.135, 8.583], [0.888, 9.844, 7.672], [3.212, 6.806, 11.846], [8.456, 7.984, 7.249], [6.737, 3.186, 5.772], [3.118, 5.292, 12.391], [7.401, 10.417, 9.562], [1.851, 8.677, 5.488], [4.569, 3.325, 23.607], [4.577, 2.248, 27.314], [5.836, 7.912, 15.504], [8.054, 3.244, 23.564], [1.063, 8.469, 23.549], [2.826, 1.1, 27.738], [6.955, 6.685, 17.655], [8.062, 9.828, 22.133], [2.824, 10.166, 26.211], [6.329, 10.164, 26.209], [1.045, 7.077, 22.05], [4.577, 3.501, 25.732], [8.071, 1.806, 22.039], [6.329, 8.792, 27.679], [9.827, 8.79, 27.69], [8.088, 8.753, 25.727], [6.394, 9.888, 24.1], [2.825, 6.352, 27.739], [6.245, 2.106, 23.716], [4.577, 0.777, 25.923], [9.824, 4.911, 26.215], [8.076, 6.029, 25.919], [6.328, 1.099, 27.737], [2.72, 9.903, 24.074], [8.089, 8.449, 23.605], [4.576, 7.499, 27.311], [2.806, 5.941, 22.39], [1.069, 8.753, 25.727], [8.079, 3.503, 25.73], [1.089, 1.748, 22.163], [6.306, 4.645, 24.081], [4.603, 9.968, 22.291], [1.076, 0.78, 25.922], [2.823, 4.912, 26.217], [4.575, 6.026, 25.924], [1.067, 3.259, 23.582], [2.889, 6.014, 20.214], [6.328, 3.541, 27.685], [4.439, 1.971, 21.838], [8.079, 0.78, 25.919], [9.917, 9.913, 23.972], [9.844, 7.354, 23.858], [1.076, 3.502, 25.735], [2.822, 8.792, 27.679], [6.326, 6.351, 27.738], [8.079, 2.247, 27.313], [6.326, 4.913, 26.214], [6.308, 5.924, 22.407], [4.578, 8.751, 25.727], [1.685, 8.603, 19.276], [4.552, 4.648, 22.142], [6.427, 0.537, 22.391], [5.007, 5.119, 15.706], [2.896, 2.15, 23.855], [9.834, 4.671, 24.053], [8.078, 7.499, 27.31], [2.801, 7.391, 23.861], [9.822, 3.539, 27.689], [9.765, 0.708, 22.348], [2.831, 0.656, 22.47], [1.073, 7.5, 27.312], [2.822, 4.676, 24.08], [9.823, 6.347, 27.739], [9.827, 10.161, 26.213], [9.826, 1.096, 27.74], [1.074, 6.028, 25.923], [4.585, 8.47, 23.616], [8.066, 4.605, 22.146], [5.947, 0.577, 20.191], [9.814, 5.897, 22.347], [2.826, 3.542, 27.69], [1.076, 2.246, 27.317], [10.347, 4.399, 16.29], [6.324, 7.371, 23.9], [6.878, 9.564, 15.398], [8.064, 7.072, 22.124], [6.379, 2.809, 16.148], [0.866, 8.613, 16.15], [8.945, 4.157, 15.377], [1.415, 10.161, 19.838], [10.112, 0.364, 20.26], [3.016, 4.784, 18.997], [7.847, 5.706, 19.141], [6.548, 8.188, 10.585], [9.875, 3.016, 19.978], [4.678, 4.682, 18.038], [7.937, 4.169, 18.432], [3.592, 2.443, 15.494], [4.819, 10.291, 15.025], [4.582, 7.113, 22.103], [4.06, 7.202, 17.522], [1.045, 0.659, 18.354], [6.389, 7.435, 12.278], [1.084, 4.606, 22.118], [7.216, 0.501, 14.236], [1.098, 4.46, 15.146], [7.048, 5.902, 12.412], [4.04, 1.132, 14.263], [5.394, 6.596, 16.692], [5.84, 3.217, 20.01], [7.185, 8.436, 13.415], [8.353, 1.353, 18.329], [1.722, 4.916, 17.864], [1.237, 9.763, 21.865], [2.975, 3.206, 19.748], [8.511, 8.772, 15.648], [9.864, 6.208, 16.95], [4.87, 3.267, 16.662], [5.225, 1.924, 13.373], [4.824, 1.892, 19.956], [4.566, 2.047, 17.998], [9.912, 1.797, 18.802], [0.006, 2.854, 17.274], [3.004, 0.478, 20.266], [9.605, 8.749, 18.273], [9.338, 6.019, 20.0], [9.897, 8.049, 16.765], [9.795, 2.161, 23.832], [6.653, 10.213, 16.905], [6.498, 5.799, 20.25]]}, "structure_after_r2SCAN": {"cell_angstrom": [10.5, 10.5, 33.0], "elements": "O Si Si O O Si Si O O Si O O Si O O O O O Si O O O O O O O O O Si O O Si O O O Si Si O O O Si O O O Si O O Si O O Si Si Si O Si O O O O Si O O Si Si Si O Si Si O O O O Hf Hf O Hf Hf O O O Hf Hf O O O O O O O O O O Hf O O O Hf Hf Hf O O O O O O Hf O Hf O O O O O O O O O Hf Hf Hf O O O Hf O O O Hf O O Hf Hf Hf O O Hf O O Hf O O Hf O Hf Mo O Mo O O O O Mo O Mo Mo O O O O O O O O O Mo O O O O Mo Mo O O O O O O O O Mo O Mo O Mo O O O O Mo O O O", "tags": "100010111110100100110000101010101110111100001000010111000110101000100110121112112212122212122221121221112221121211222221211111121211212222111122111111111111111111111111111111111111111111111111", "positions_angstrom": [[10.224, 0.085, 9.975], [2.773, 7.508, 6.142], [5.548, 6.995, 6.946], [3.584, 1.217, 7.887], [2.829, 0.851, 10.449], [3.217, 6.475, 8.652], [10.373, 4.978, 10.635], [2.793, 2.769, 12.228], [4.841, 9.974, 9.604], [6.234, 9.84, 10.431], [8.167, 2.399, 9.49], [2.497, 7.604, 7.741], [2.359, 1.236, 11.958], [8.548, 8.969, 5.984], [0.393, 4.509, 6.72], [10.242, 8.964, 12.089], [6.854, 7.806, 7.458], [10.115, 5.268, 9.083], [4.071, 0.897, 9.395], [6.146, 10.583, 11.877], [9.142, 8.653, 8.554], [6.147, 5.694, 6.184], [2.276, 0.732, 5.754], [8.913, 0.657, 7.521], [1.29, 4.214, 10.72], [10.33, 0.14, 5.376], [0.788, 0.98, 12.126], [8.212, 4.478, 7.427], [10.122, 0.003, 11.597], [4.796, 1.503, 5.604], [9.172, 4.086, 11.212], [2.027, 4.667, 6.674], [3.158, 6.777, 10.226], [8.724, 0.431, 12.158], [5.158, 2.024, 9.834], [0.05, 9.358, 8.974], [5.303, 3.627, 9.6], [3.064, 0.492, 13.218], [4.596, 7.407, 12.492], [2.018, 7.808, 12.25], [6.69, 4.342, 6.885], [7.545, 0.778, 5.26], [4.416, 7.71, 5.989], [2.776, 3.269, 6.264], [7.302, 0.947, 12.674], [5.593, 3.934, 8.027], [2.401, 5.958, 5.706], [9.656, 5.201, 7.536], [9.346, 6.672, 6.925], [7.339, 2.464, 12.123], [8.824, 0.057, 5.989], [2.762, 4.122, 11.365], [0.635, 7.823, 11.407], [0.878, 8.277, 9.861], [1.202, 10.078, 6.081], [2.55, 5.073, 8.162], [4.798, 6.534, 8.306], [10.439, 6.372, 11.445], [3.916, 4.178, 10.216], [6.364, 1.635, 6.017], [6.575, 4.215, 10.398], [6.475, 1.238, 7.6], [7.834, 3.285, 10.841], [3.366, 1.736, 6.371], [7.773, 1.135, 8.583], [0.888, 9.844, 7.672], [3.228, 6.84, 11.848], [8.456, 7.984, 7.249], [6.737, 3.186, 5.772], [3.033, 5.337, 12.384], [7.436, 10.433, 9.582], [1.851, 8.677, 5.488], [4.321, 3.858, 24.372], [4.347, 2.745, 28.045], [5.873, 8.333, 15.86], [7.809, 3.744, 24.295], [0.834, 8.934, 24.309], [2.596, 1.597, 28.469], [6.469, 7.057, 18.259], [7.851, 10.308, 22.842], [2.593, 10.662, 26.942], [6.099, 10.661, 26.94], [0.814, 7.571, 22.775], [4.346, 3.998, 26.463], [7.863, 2.3, 22.77], [6.098, 9.288, 28.41], [9.596, 9.287, 28.421], [7.857, 9.25, 26.458], [6.176, 10.389, 24.792], [2.594, 6.849, 28.47], [5.948, 2.606, 24.323], [4.346, 1.273, 26.654], [9.594, 5.407, 26.946], [7.846, 6.526, 26.65], [6.097, 1.596, 28.468], [2.475, 10.384, 24.785], [7.86, 8.939, 24.344], [4.346, 7.996, 28.042], [2.586, 6.439, 23.116], [0.838, 9.25, 26.458], [7.848, 4.0, 26.461], [0.848, 2.239, 22.877], [6.088, 5.136, 24.799], [4.367, 10.556, 23.009], [0.845, 1.277, 26.653], [2.593, 5.409, 26.948], [4.345, 6.523, 26.655], [0.83, 3.754, 24.318], [2.718, 6.308, 20.882], [6.098, 4.038, 28.416], [4.0, 2.621, 22.455], [7.848, 1.276, 26.65], [9.694, 10.389, 24.693], [9.613, 7.826, 24.605], [0.845, 3.998, 26.466], [2.592, 9.289, 28.41], [6.096, 6.848, 28.468], [7.848, 2.743, 28.043], [6.096, 5.41, 26.945], [6.08, 6.429, 23.13], [4.347, 9.248, 26.458], [1.337, 9.012, 20.009], [4.335, 5.167, 22.886], [6.244, 1.014, 23.078], [4.858, 5.565, 16.062], [2.669, 2.625, 24.585], [9.603, 5.154, 24.77], [7.848, 7.996, 28.041], [2.589, 7.876, 24.582], [9.592, 4.036, 28.42], [9.535, 1.204, 23.115], [2.564, 1.139, 23.223], [0.843, 7.997, 28.042], [2.578, 5.172, 24.789], [9.593, 6.844, 28.47], [9.596, 10.658, 26.943], [9.596, 1.592, 28.471], [0.844, 6.524, 26.654], [4.36, 8.994, 24.333], [7.847, 5.094, 22.865], [5.657, 1.263, 20.892], [9.58, 6.386, 23.112], [2.596, 4.038, 28.421], [0.845, 2.743, 28.048], [10.175, 4.749, 17.045], [6.085, 7.87, 24.613], [6.947, 9.842, 15.626], [7.844, 7.57, 22.842], [6.05, 3.342, 16.949], [0.812, 8.843, 16.87], [8.916, 4.492, 15.935], [1.146, 10.578, 20.575], [9.847, 0.8, 21.0], [2.512, 5.145, 19.619], [7.51, 6.184, 19.772], [6.611, 8.265, 10.692], [9.598, 3.482, 20.661], [3.94, 5.109, 18.298], [7.681, 4.647, 19.075], [3.51, 2.746, 15.652], [4.909, 10.697, 15.315], [4.35, 7.658, 22.796], [3.719, 7.717, 17.565], [0.73, 1.013, 19.069], [6.449, 7.479, 12.375], [0.854, 5.091, 22.834], [7.276, 0.638, 14.265], [1.075, 4.824, 16.075], [7.232, 6.002, 12.436], [4.094, 1.465, 14.477], [5.145, 7.023, 17.025], [5.063, 3.848, 20.333], [7.115, 8.481, 13.578], [8.043, 1.799, 19.095], [1.053, 5.502, 18.762], [1.022, 10.238, 22.568], [2.389, 3.522, 20.242], [8.572, 9.05, 15.821], [9.492, 6.607, 17.49], [4.425, 3.617, 17.175], [5.284, 2.238, 13.584], [4.323, 2.368, 20.701], [4.036, 2.44, 18.388], [9.613, 2.19, 19.572], [-0.253, 3.19, 17.98], [2.768, 0.912, 20.911], [9.22, 9.219, 18.643], [8.997, 6.59, 20.555], [9.732, 8.4, 17.262], [9.563, 2.649, 24.571], [6.887, 10.68, 17.049], [6.232, 6.22, 20.96]]}, "run_times": ["melt and quench of 2 cells with the learned potential PET-MAD, 64 runs (192 atoms): 2,609 to 7,186 s each on 4 vCPUs (AMD EPYC, Intel Xeon).", "r²SCAN relaxation, 127 runs (192 atoms): 134 to 1,825 s each on 16 vCPUs (AMD EPYC, Intel Xeon).", "HSE06 single point, 4 runs (192 atoms): 673 to 874 s each on 16 vCPUs (AMD EPYC)."]}